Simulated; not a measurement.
{"material": "amorphous SiO₂/largely crystalline HfO₂ with an oxide layer of 50% Ce and 50% Cs, at 3.6×10¹⁴ cations/cm²", "family": "thinner and thicker dipole layers between amorphous silica and largely crystalline hafnia", "design": {"dopant": "Ce", "codopant": "Cs", "share": 50, "cations": 4}, "added_cations_1e14_per_cm2": {"Ce": 1.81, "Cs": 1.81}, "method": "Learned potentials made this structure. NEP89 quenched the two films, and PET-MAD relaxed them, and then, with every mass set to 25 u, melted the middle of the stack at 5000 K, held it at 3200 K for 4.5 ps, cooled it to 1400 K in 9 ps and then to 100 K, and relaxed it. r²SCAN at 500 eV (PAW, Γ point, dipole correction) then relaxed it for up to 12 steps, towards 0.12 eV/Å. Atoms tagged 0 stayed where the potentials put them, and those tagged 2 moved as one body. The undoped stacks' and crystalline oxides' values were calculated beforehand in the DFT code, with the same PAW files. A threshold shift is the vacuum step of a blank, which is the same stack with a layer of HfO₂, less this stack's. The blank's layer has as many cations as this one. What HSE06 adds to the blank is taken from a blank with eight. No cell was tested for whether bonds still join the silica to the hafnia.", "check_against_measurements": "At this dose the method failed its check. With La, Al and Y, mean shifts from the blank were 0.165 V off, where predicting no shift gives 0.166, though the three came out in the measured order. From the stack with no layer, which wasn't the check's zero, they were 0.05 V off. The measured values were interpolated or scaled from other doses, and the other elements and quantities are unchecked at this one. No measured shift was compared for Ce. No measured shift was compared for Cs.", "limits": "There is no silicon channel, gate metal or fixed charge, and the layer was put at the interface by hand. The potentials have no explicit long-range electrostatics. PET-MAD's energies favour large dipoles more than r²SCAN's do, so it probably exaggerates differences between layers. The slab's free faces can set its gap. The melt's height is fixed by an assumed volume for each oxide, which the added thickness mostly repeats.", "note": "This is one small glass. Its step scatters from glass to glass by 0.6 to 1.2 V, depending on the layer, so only the mean of many is a prediction. A state's shares are as the DFT code divides it among the atoms, and another division would give other shares.", "zero_of_the_shifts": "The blank only adds HfO₂ to HfO₂, which should shift nothing, yet its vacuum step lies 0.21 ± 0.05 V from that of the stack with no layer, for an unknown cause. So the zero of these shifts is unsure by about that much, and those from the blank were mostly more negative than the measured ones.", "threshold_shift_of_all_cells_V": {"mean": -0.886, "standard_error": 0.075, "cells": 119, "mean_from_the_stack_with_no_layer": -0.658}, "r2SCAN": {"vacuum_step_hafnia_less_silica_eV": -0.371, "slab_gap_eV": 0.222, "highest_filled_state_shares": {"Si": 0.0, "O": 0.96, "Hf": 0.04, "Cs": 0.0, "Ce": 0.0}, "lowest_empty_state_shares": {"Si": 0.0, "O": 0.04, "Hf": 0.0, "Cs": 0.0, "Ce": 0.96}, "threshold_shift_V": -0.81, "largest_force_left_eV_per_angstrom": 0.084, "dopants": {"Ce": {"effective_coordination_number": 3.22, "oxygen_bond_angstrom": 2.111, "share_of_its_oxygens_on_Si": 0.43, "share_of_its_oxygens_on_Hf": 0.57}, "Cs": {"effective_coordination_number": 7.46, "oxygen_bond_angstrom": 3.139, "share_of_its_oxygens_on_Si": 0.73, "share_of_its_oxygens_on_Hf": 0.67}}, "Si_O_Si_bridges": 40, "oxygens_on_one_Si": 16, "O_O_bonds": 0}, "structure_from_the_learned_potentials": {"cell_angstrom": [10.5, 10.5, 28.0], "elements": "Si O O O O O O O O O Si Si O Si O O O O O Si O O Si Si Si O O Si O O O O O Si Si Si Si O O O Si O Si O O Si O Si O O O O O O O Si Si O O Si O Si Si O O Si O O O O O Si Hf Hf O Hf Hf O O O Hf O Hf O O O O O O O O O O O Hf Hf O O O O O O O O O O O Hf O O O Hf O Hf Hf O Hf O O Hf O Hf Hf O O Hf O O Hf O O Hf Hf O Hf O O O Hf O Hf O O Hf O Cs O Ce O Ce Cs O O", "tags": "010010000000111110100001100110100011110101010110101010110010011000011110111212122212222222211122112221121221121212111212122211122111212111121221111111111", "positions_angstrom": [[1.001, 0.464, 6.18], [0.802, 9.345, 9.898], [0.733, 9.462, 5.553], [10.414, 1.648, 5.838], [3.033, 7.778, 10.425], [9.079, 9.995, 8.517], [3.467, 5.588, 7.392], [7.79, 6.24, 5.192], [2.524, 7.428, 5.567], [0.857, 7.606, 7.505], [3.625, 1.691, 6.644], [9.263, 5.832, 5.775], [0.343, 9.774, 14.707], [7.216, 4.241, 15.885], [4.592, 1.172, 10.458], [9.51, 4.542, 14.182], [8.975, 2.816, 12.277], [1.061, 4.887, 7.742], [2.597, 10.172, 11.563], [0.24, 6.236, 8.135], [2.949, 3.075, 7.13], [9.174, 3.035, 7.872], [0.988, 7.881, 5.902], [8.846, 3.088, 13.906], [2.793, 3.966, 11.159], [4.939, 6.402, 5.244], [7.831, 2.153, 5.814], [1.644, 10.387, 15.454], [0.304, 6.367, 9.726], [4.55, 7.909, 7.324], [4.642, 9.334, 9.378], [6.599, 3.22, 7.872], [0.977, 0.293, 7.786], [2.572, 4.368, 8.004], [8.864, 1.595, 11.172], [0.011, 0.01, 9.101], [0.594, 6.271, 11.312], [7.429, 9.058, 10.379], [10.41, 6.859, 5.182], [5.257, 8.456, 11.808], [3.802, 6.824, 6.359], [7.808, 2.294, 10.089], [9.294, 2.764, 6.248], [7.817, 4.798, 9.588], [5.089, 1.95, 5.976], [4.605, 8.14, 10.415], [2.858, 4.028, 9.538], [7.906, 3.385, 8.849], [1.679, 1.524, 15.514], [3.947, 0.714, 7.877], [5.888, 3.943, 16.796], [9.305, 6.053, 7.399], [10.163, 1.206, 10.194], [6.349, 5.993, 7.354], [1.616, 5.01, 11.64], [3.561, 1.006, 11.764], [7.565, 9.588, 8.848], [6.233, 4.165, 5.417], [1.129, 7.725, 11.913], [6.339, 5.727, 5.747], [6.504, 0.295, 8.622], [4.948, 0.361, 9.083], [1.889, 8.83, 10.965], [2.498, 0.951, 5.732], [7.126, 8.416, 7.829], [6.422, 2.822, 6.285], [9.533, 4.225, 5.522], [9.361, 1.758, 14.645], [5.478, 6.944, 9.62], [2.654, 2.413, 11.691], [8.419, 0.301, 12.022], [5.906, 7.376, 8.059], [4.97, 10.242, 14.881], [1.695, 8.848, 18.64], [4.459, 6.033, 16.297], [8.732, 7.129, 22.389], [5.215, 8.544, 18.673], [1.728, 8.384, 20.805], [5.14, 9.033, 16.697], [1.731, 0.409, 21.0], [3.481, 9.796, 21.288], [5.231, 8.384, 20.807], [8.897, 10.351, 14.688], [10.484, 5.98, 22.813], [3.481, 3.173, 22.76], [8.731, 5.657, 21.003], [10.481, 8.419, 22.762], [5.229, 3.133, 20.803], [6.977, 3.172, 22.759], [6.98, 8.422, 22.764], [3.482, 0.732, 22.813], [6.907, 9.78, 19.126], [3.566, 4.495, 19.105], [3.516, 9.663, 19.147], [3.481, 4.544, 21.288], [10.481, 9.794, 21.291], [7.284, 3.36, 14.484], [9.709, 6.09, 12.049], [10.482, 3.171, 22.758], [6.98, 0.732, 22.818], [1.731, 3.134, 20.804], [7.282, 5.842, 15.348], [10.421, 9.678, 19.169], [3.482, 5.982, 22.816], [10.048, 1.819, 18.228], [8.73, 8.384, 20.807], [5.233, 0.408, 20.999], [1.735, 5.282, 18.57], [8.444, 8.298, 13.613], [5.23, 5.658, 21.0], [2.997, 9.726, 14.91], [6.98, 9.794, 21.293], [6.919, 0.021, 14.054], [1.732, 7.129, 22.387], [8.698, 3.472, 18.652], [3.17, 1.836, 18.266], [8.518, 6.223, 13.583], [8.73, 0.408, 21.004], [1.626, 4.004, 17.097], [5.232, 1.879, 22.387], [5.181, 1.168, 16.322], [8.731, 1.88, 22.388], [5.23, 7.129, 22.389], [6.979, 5.983, 22.813], [5.651, 8.378, 14.238], [5.84, 7.282, 15.869], [6.916, 5.937, 12.545], [10.482, 0.732, 22.814], [1.732, 1.881, 22.387], [8.566, 10.056, 16.588], [10.44, 4.569, 19.173], [5.192, 5.429, 18.242], [6.98, 4.545, 21.288], [3.924, 7.007, 18.759], [10.482, 4.545, 21.288], [1.303, 7.084, 17.874], [7.486, 1.803, 18.497], [6.927, 4.492, 19.165], [1.415, 2.057, 17.406], [1.734, 5.659, 20.997], [8.689, 0.132, 18.445], [3.477, 8.423, 22.759], [8.73, 3.133, 20.805], [7.048, 9.228, 12.419], [1.518, 10.122, 17.091], [1.855, 6.879, 14.832], [8.525, 4.016, 16.781], [6.188, 4.958, 10.937], [4.225, 4.498, 11.69], [5.218, 1.851, 18.268], [3.817, 3.47, 14.648], [4.375, 0.854, 13.134], [6.413, 7.041, 17.881]]}, "structure_after_r2SCAN": {"cell_angstrom": [10.5, 10.5, 28.0], "elements": "Si O O O O O O O O O Si Si O Si O O O O O Si O O Si Si Si O O Si O O O O O Si Si Si Si O O O Si O Si O O Si O Si O O O O O O O Si Si O O Si O Si Si O O Si O O O O O Si Hf Hf O Hf Hf O O O Hf O Hf O O O O O O O O O O O Hf Hf O O O O O O O O O O O Hf O O O Hf O Hf Hf O Hf O O Hf O Hf Hf O O Hf O O Hf O O Hf Hf O Hf O O O Hf O Hf O O Hf O Cs O Ce O Ce Cs O O", "tags": "010010000000111110100001100110100011110101010110101010110010011000011110111212122212222222211122112221121221121212111212122211122111212111121221111111111", "positions_angstrom": [[1.001, 0.464, 6.18], [0.792, 9.365, 9.907], [0.733, 9.462, 5.553], [10.414, 1.648, 5.838], [3.02, 7.807, 10.412], [9.079, 9.995, 8.517], [3.467, 5.588, 7.392], [7.79, 6.24, 5.192], [2.524, 7.428, 5.567], [0.857, 7.606, 7.505], [3.625, 1.691, 6.644], [9.263, 5.832, 5.775], [0.43, 9.9, 14.506], [7.256, 4.344, 15.742], [4.588, 1.205, 10.42], [9.633, 4.666, 14.105], [9.103, 2.898, 12.2], [1.061, 4.887, 7.742], [2.608, 10.222, 11.544], [0.24, 6.236, 8.135], [2.949, 3.075, 7.13], [9.174, 3.035, 7.872], [0.988, 7.881, 5.902], [8.961, 3.218, 13.82], [2.812, 4.016, 11.147], [4.939, 6.402, 5.244], [7.831, 2.153, 5.814], [1.718, 10.487, 15.296], [0.345, 6.393, 9.711], [4.55, 7.909, 7.324], [4.639, 9.34, 9.361], [6.599, 3.22, 7.872], [0.977, 0.293, 7.786], [2.572, 4.368, 8.004], [8.931, 1.64, 11.152], [0.011, 0.021, 9.092], [0.613, 6.311, 11.294], [7.423, 9.075, 10.376], [10.41, 6.859, 5.182], [5.255, 8.464, 11.784], [3.802, 6.824, 6.359], [7.826, 2.315, 10.091], [9.294, 2.764, 6.248], [7.796, 4.818, 9.574], [5.089, 1.95, 5.976], [4.592, 8.159, 10.406], [2.888, 4.057, 9.534], [7.906, 3.385, 8.849], [1.759, 1.624, 15.362], [3.947, 0.714, 7.877], [5.922, 4.06, 16.63], [9.305, 6.053, 7.399], [10.201, 1.257, 10.14], [6.349, 5.993, 7.354], [1.653, 5.066, 11.639], [3.571, 1.058, 11.73], [7.565, 9.588, 8.848], [6.233, 4.165, 5.417], [1.134, 7.76, 11.913], [6.339, 5.727, 5.747], [6.504, 0.295, 8.622], [4.951, 0.364, 9.074], [1.891, 8.873, 10.967], [2.498, 0.951, 5.732], [7.126, 8.416, 7.829], [6.422, 2.822, 6.285], [9.533, 4.225, 5.522], [9.436, 1.896, 14.589], [5.461, 6.943, 9.613], [2.672, 2.474, 11.673], [8.515, 0.346, 12.01], [5.906, 7.376, 8.059], [5.049, 10.396, 14.822], [1.732, 8.925, 18.48], [4.54, 6.181, 16.128], [8.768, 7.232, 22.21], [5.246, 8.671, 18.526], [1.764, 8.486, 20.626], [5.212, 9.172, 16.558], [1.768, 0.512, 20.82], [3.517, 9.898, 21.109], [5.267, 8.486, 20.628], [8.988, 10.484, 14.548], [10.52, 6.082, 22.634], [3.517, 3.275, 22.581], [8.767, 5.76, 20.824], [10.517, 8.522, 22.582], [5.265, 3.236, 20.624], [7.013, 3.274, 22.58], [7.016, 8.525, 22.585], [3.518, 0.835, 22.634], [6.941, 9.892, 18.953], [3.62, 4.59, 18.919], [3.547, 9.771, 18.97], [3.517, 4.647, 21.109], [10.517, 9.897, 21.112], [7.367, 3.515, 14.304], [9.688, 6.12, 11.942], [10.518, 3.274, 22.579], [7.016, 0.835, 22.639], [1.768, 3.237, 20.624], [7.339, 5.946, 15.23], [10.47, 9.774, 18.994], [3.518, 6.084, 22.637], [10.084, 1.913, 18.08], [8.766, 8.486, 20.628], [5.269, 0.511, 20.82], [1.768, 5.364, 18.409], [8.526, 8.368, 13.554], [5.266, 5.761, 20.821], [3.084, 9.819, 14.788], [7.017, 9.897, 21.114], [6.983, 0.15, 13.968], [1.769, 7.232, 22.208], [8.746, 3.558, 18.492], [3.204, 1.933, 18.13], [8.592, 6.325, 13.533], [8.766, 0.51, 20.825], [1.669, 4.074, 16.942], [5.268, 1.982, 22.208], [5.216, 1.336, 16.212], [8.767, 1.983, 22.209], [5.266, 7.232, 22.21], [7.015, 6.086, 22.634], [5.774, 8.518, 14.12], [5.932, 7.42, 15.754], [6.967, 6.078, 12.456], [10.518, 0.835, 22.635], [1.768, 1.984, 22.208], [8.661, 10.159, 16.44], [10.469, 4.673, 18.995], [5.241, 5.556, 18.097], [7.016, 4.648, 21.109], [3.959, 7.126, 18.59], [10.518, 4.648, 21.109], [1.329, 7.161, 17.717], [7.522, 1.9, 18.341], [6.952, 4.575, 18.983], [1.456, 2.126, 17.262], [1.77, 5.762, 20.818], [8.739, 0.225, 18.301], [3.513, 8.526, 22.58], [8.766, 3.236, 20.626], [7.051, 9.264, 12.429], [1.554, 10.214, 16.925], [1.937, 6.986, 14.764], [8.567, 4.094, 16.619], [6.218, 5.04, 10.936], [4.267, 4.562, 11.654], [5.265, 2.015, 18.185], [3.797, 3.599, 14.594], [4.426, 0.959, 13.07], [6.464, 7.161, 17.751]]}, "run_times": ["melt and quench of 2 cells with the learned potential PET-MAD, 64 runs (153 atoms): 3,071 to 5,132 s each on 4 vCPUs (AMD EPYC, Intel Xeon).", "r²SCAN relaxation, 125 runs (153 atoms): 310 to 4,930 s each on 16 vCPUs (AMD EPYC, Intel Xeon).", "HSE06 single point, 4 runs (153 atoms): 398 to 984 s each on 16 vCPUs (AMD EPYC, Intel Xeon).", "r²SCAN relaxation, with no result as it passed its time limit: 21,604 s on 16 vCPUs (AMD EPYC)."]}